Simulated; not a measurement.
{"formula": "CaYGa3O7", "space_group": "Cmm2", "property": "refractive index and optical absorption", "method": {"name": "r²SCAN by independent particles, moved to HSE06's gap, without excitons, local fields, phonons or spin–orbit coupling", "program": "dft", "known_error": "In our tests on 54 crystals with direct gaps over 1.2 eV, it missed the refractive index measured below the gap by 3% on average, while Abbe numbers were about a quarter too high, and absorption near the edge was often only half the measured."}, "notes": ["The remaining notes are on the crystal's structure and ground state.", "The gap in r²SCAN is typically 20 to 30% too narrow, by our tests."], "values": {"refractive_index_at_long_wavelengths": 1.8, "electronic_permittivity": 3.23, "refractive_index_at_589_nm": 1.83, "refractive_index_at_589_nm_by_polarisation": {"along a": 1.83, "along b": 1.8, "along c": 1.85}, "birefringence_at_long_wavelengths": 0.047, "birefringence_at_589_nm": 0.048, "abbe_number": 43, "onset_of_direct_absorption_at_1_per_μm_eV": 4.98, "onset_above_band_gap_eV": 0.03, "onset_of_direct_absorption_at_10_per_μm_eV": 5.7, "direct_absorption_at_589_nm_per_μm": 0, "efficiency_of_an_ideal_solar_cell_0.5_μm_thick_by_direct_absorption_percent": 0.0}, "structure": {"cell": {"a": 11.045, "b": 11.114, "c": 5.171}, "sites": [["Ca", "4e", 0, 0.1597, 0], ["Y", "4d", 0.34, 0, 0.0342], ["Ga", "4c", 0.25, 0.25, 0.5185], ["Ga", "4d", 0.1468, 0, 0.4797], ["Ga", "4e", 0, 0.3559, 0.5549], ["O", "2a", 0, 0, 0.3177], ["O", "2b", 0, 0.5, 0.7343], ["O", "4d", 0.1522, 0, 0.8262], ["O", "4e", 0, 0.3708, 0.2077], ["O", "8f", 0.1248, 0.2853, 0.734], ["O", "8f", 0.2253, 0.1222, 0.3011]], "relaxed_in": "r²SCAN", "starting_structure": "a calculated one from the Materials Project"}, "ground_state": {"method": "r²SCAN", "program": "dft", "energy_above_hull_meV_per_atom": 57, "magnetic_order": "none"}, "notes_on_the_results": {"notes": ["Every transition is moved up by 1.06 eV, which makes the least direct gap 4.95 eV, as in HSE06. That is also its band gap.", "The transition across r²SCAN's least direct gap, at Γ, is allowed: its Kane energy 2|p|²/m is 4.27 eV, as a mean over polarisations (6.9 along a, 5.9 along b and 0.00 along c). That is summed over the 2 transitions within about 0.03 eV of the lowest.", "Some polarisation reaches 1 per μm at 4.96 eV, and at 5.26 eV all of them do, a spread of 0.30 eV. By axis, it is first reached at 4.98 eV along a, 4.96 eV along b and 5.26 eV along c.", "Up to 12 eV, the mean ε₂, smoothed by 0.1 eV, has a peak of 4.0 at 9.2 eV.", "The onsets share the error of HSE06's gap. In our tests on crystals other than halides to which it gave 4 to 6 eV, HSE06 missed 14 measured band gaps by 0.4 eV on average, nearly always too narrow, and 28 edges of absorption by as much, either way."]}, "run_times": {"this_property": ["HSE06 single point (24 atoms, 16 k-points): 15 s on 16 vCPUs (AMD EPYC).", "r²SCAN single point with independent-particle optics, 2 runs (24 atoms, 54 k-points): 48 s (1 k-point for the optics, 61 empty bands) and 12 min (90 empty bands, k·p interpolation between the k-points) on 4 vCPUs (AMD EPYC).", "Together these used 55 vCPU-minutes."]}}